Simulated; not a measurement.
{"formula": "Hg3Te2Cl2", "space_group": "I2_13", "property": "Seebeck coefficient against doping and temperature", "of": {"carriers": "electrons"}, "method": {"name": "Boltzmann equation at a constant relaxation time, on r²SCAN's bands with spin–orbit coupling and without rVV10", "program": "The DFT code and BoltzTraP2 26.3.1", "known_error": "In our only tests with gaps over 1 eV in r²SCAN, on three oxides and TiCoSb, whose gaps reach 2.2 eV, it fell short of all 14 measured coefficients, typically by a third."}, "notes": ["BoltzTraP2 interpolated the bands from 149 k-points that symmetry leaves distinct, and misses further points near the edges by about 2 meV.", "Each mass is that of one parabolic band with as many electrons and the same conductivity or Seebeck coefficient.", "While one sign of carrier conducts, the coefficient depends on how the relaxation time changes with energy, and not on its length. The second set of values has scattering in proportion to the density of states, which in doped crystals missed measurements by more, nearly always falling short, and sometimes had the wrong sign.", "The highest power factor is sought among the dopings of 10¹⁷ to 10²¹ per cm³ that give the coefficient the carriers' own sign, and leave the Fermi level within 0.5 eV of the gap.", "Doping only moves the Fermi level in the static crystal's bands, which is crude at 10²¹ per cm³. Phonon drag and polarons are left out, and whether the crystal can be so doped or so heated isn't calculated.", "The remaining notes are on the crystal's structure and ground state.", "The gap in r²SCAN+rVV10 is typically 20 to 30% too narrow, by our tests."], "structure": {"cell": {"a": 9.312}, "sites": [["Hg", "12b", 0.3129, 0, 0.25], ["Te", "8a", 0.2861, 0.2861, 0.2861], ["Cl", "8a", 0.0272, 0.0272, 0.0272]], "relaxed_in": "r²SCAN+rVV10", "starting_structure": "a measured one from the Crystallography Open Database"}, "values": {"net_doping_per_cm3": [1e+18, 1e+19, 1e+20, 1e+21], "seebeck_coefficient_microvolt_per_K": {"300 K": [-520, -324, -142, -36], "600 K": [-608, -410, -218, -71], "900 K": [-660, -462, -268, -101]}, "seebeck_coefficient_with_scattering_by_density_of_states_microvolt_per_K": {"300 K": [-475, -280, -106, -15], "600 K": [-561, -363, -174, -32], "900 K": [-609, -411, -217, -53]}, "conductivity_over_relaxation_time_1e18_per_ohm_m_s": {"300 K": [0.053, 0.53, 5.2, 46], "600 K": [0.051, 0.51, 5.0, 45], "900 K": [0.049, 0.49, 4.8, 42]}, "fermi_level_above_the_conduction_band_bottom_eV": {"300 K": [-0.09, -0.03, 0.05, 0.28], "600 K": [-0.24, -0.12, 0.02, 0.27], "900 K": [-0.41, -0.23, -0.04, 0.25]}, "conductivity_mass_in_electron_masses": {"300 K": [0.53, 0.53, 0.54, 0.61], "600 K": [0.55, 0.55, 0.56, 0.63], "900 K": [0.58, 0.58, 0.59, 0.66]}, "seebeck_mass_in_electron_masses": {"300 K": [1.2, 1.2, 1.2, 1.2], "600 K": [1.2, 1.2, 1.2, 1.2], "900 K": [1.2, 1.2, 1.2, 1.2]}, "highest_power_factor_over_relaxation_time_1e10_W_per_m_K2_s": {"300 K": 10, "600 K": 28, "900 K": 48}, "doping_at_that_power_factor_per_cm3": {"300 K": 1e+20, "600 K": 3e+20, "900 K": 5e+20}, "seebeck_coefficient_at_that_power_factor_microvolt_per_K": {"300 K": -136, "600 K": -139, "900 K": -147}, "gap_of_these_bands_eV": 2.06}, "ground_state": {"method": "r²SCAN+rVV10", "program": "dft", "energy_above_hull_meV_per_atom": 0, "magnetic_order": "none"}, "notes_on_the_results": {"notes": ["The bands have a gap of 2.06 eV, against a gap of 2.12 eV without spin–orbit coupling.", "Within 0.3 eV of their bottom, the conduction bands have minima at Γ (one valley, shared by 2 bands).", "The remaining notes are on the crystal's structure and ground state.", "An estimate puts this formula's other structure higher. It rests on a stored DFT result in the DFT code's r²SCAN, shifted by a fit to the scale of the DFT code's r²SCAN+rVV10. Only the shift depends on a structure that a learned potential relaxed."]}, "run_times": {"this_property": ["r²SCAN single point, 2 runs (14 atoms): 10 s (3×3×3 k-mesh) and 11 s (5×5×5 k-mesh) on 4 vCPUs.", "r²SCAN single point with band energies, 4 runs (14 atoms, 3×3×3 k-mesh): from 20 s (bands at 33 k-points) to 49 s (bands at 38 k-points) on 4 vCPUs, summing to 2.4 min.", "r²SCAN+SOC single point with band energies, 3 runs (14 atoms, 3×3×3 k-mesh): from 12 s (bands at 11 k-points) to 3.0 min (bands at 86 k-points) on 16 vCPUs, summing to 4.3 min.", "BoltzTraP2, band interpolation and Boltzmann transport (14 atoms, 42 bands, 149 irreducible k-points): 8 s on 4 vCPUs (AMD EPYC).", "BoltzTraP2, band interpolation and search for valleys (14 atoms, 42 bands, 149 irreducible k-points): 3 s on 4 vCPUs (AMD EPYC).", "Together these used 80 vCPU-minutes."]}}